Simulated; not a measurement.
{"formula": "Ir2HfSn", "space_group": "P6_3/mmc", "property": "Mössbauer parameters", "of": {"nucleus": "119Sn"}, "method": {"name": "r²SCAN", "program": "dft", "known_error": "In our tests its isomer shifts missed 27 measured ones by 0.12 mm/s on average, and its splittings were typically a quarter off, and too large for tin(II)."}, "notes": ["The parameters are for atoms at rest. Velocities are for the γ ray of 23.87 keV. The splitting has the sign of eQVzz, for the excited level's tabulated quadrupole moment Q of −132 mb (Stone, IAEA, INDC(NDS)-0833, 2021).", "The isomer shift is against CaSnO₃ or SnO₂, from the density at the nucleus by a straight line that is fitted to the measured shifts of 27 sites. How well it ranks similar crystals hasn't been tested.", "Spin–orbit coupling is left out, which can move the gradients at and beside Hf, Ir and Sn. In our tests it moved some heavy elements' by next to nothing, and Bi's in Bi₂Se₃ by over half."], "structure": {"cell": {"a": 4.377, "c": 8.693}, "sites": [["Hf", "2c", "1/3", "2/3", 0.25], ["Ir", "4f", "1/3", "2/3", 0.5967], ["Sn", "2a", 0, 0, 0]], "relaxed_in": "r²SCAN", "starting_structure": "a guess, made by putting other elements into a known structure and scaling its cell"}, "values": {"sites": {"Sn": {"isomer_shift_mm_per_s": 1.35, "quadrupole_splitting_mm_per_s": -1.21, "Vzz_1e21_V_per_m2": 14.5, "asymmetry": 0, "Vzz_axis": "along c"}}}, "ground_state": {"method": "r²SCAN", "program": "dft", "energy_above_hull_meV_per_atom": 139, "magnetic_order": "none"}, "notes_on_the_results": {"notes": ["By Löwdin's projections, Sn's valence shell holds 1.33 s and 2.86 p electrons, of which the p orbital along the axis of Vzz holds 0.90 electrons, and the two across it 0.98 each on average. These counts move charge from anions to cations, so they compare only between sites with like neighbours, and to about 0.03 electron. In our tests an imbalance of under 0.2 electron followed the gradient poorly. In a few test crystals an s electron was worth about +3.6 mm/s of shift, and a p electron −0.4."]}, "run_times": {"this_property": ["r²SCAN single point with electric field gradients (8 atoms, 3,610 k-points): 12 s on 16 vCPUs (AMD EPYC).", "r²SCAN single point with electric field gradients (8 atoms, 1,800 k-points): 26 s on 4 vCPUs (AMD EPYC).", "r²SCAN single point (8 atoms, 726 k-points): 18 s on 4 vCPUs (AMD EPYC).", "Together these used 6.1 vCPU-minutes."]}}